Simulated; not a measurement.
{"formula": "Mn5Pd6Al", "space_group": "Immm", "property": "magnetic ground state among collinear orders", "method": {"name": "r²SCAN", "program": "dft", "known_error": "On metals of V to Ni other than oxides and halides in our tests, it told rightly whether a magnet has a net moment or is an antiferromagnet in 82 of 96, made strong magnets' net moments 14% too large on average, and gave moments to 13 of 22 that have no magnetic order. Its competing phases and elements may have used any of our builds. Put on one zero, their energies agreed within 0.13 meV per atom in nine of ten, but about one magnetic run in fifty ended in another state."}, "notes": ["The moments are spins alone, and a site's is that within a sphere whose radius is about 0.4 of its atom's shortest bond.", "A label such as Mn1 counts that element's sites, in the structure's order.", "Plain r²SCAN's moments in the antiferromagnetic metals that we tested were about right where the measured ones are large, but 1 to 2 μB too high where those are about 2 μB or less. Plain r²SCAN also gives moments, small or large, to many metals that have no magnetic order.", "r²SCAN's large moments on Mn made several metals' volumes over 5% too large in our tests."], "caution": "Some of these results are doubtful; see the notes after them.", "values": {"magnetic_order": "antiferromagnetic", "kind_of_order_is_decided_in_this_method": true, "net_moment_μB_per_formula_unit": 0.0, "site_moments_μB": {"Mn1": [4.14, -4.14], "Mn2": [4.09, -4.09], "Mn3": [4.15, -4.15], "Pd1": [0.08, -0.08], "Pd2": [0.04, -0.04], "Al": [0.05, -0.05]}, "list_of_orders": [{"order": "the ground state's order (spins opposed in all of the Mn1–Mn3 pairs at 2.83 Å, all of the Mn2–Mn3 pairs at 2.84 Å and none at 3.57 Å)", "energy_meV_per_magnetic_atom": -119}, {"order": "spins opposed in all of the Mn1–Mn3 pairs at 2.83 Å, all of the Mn2–Mn3 pairs at 2.84 Å and all at 3.57 Å", "energy_meV_per_magnetic_atom": -103}, {"order": "spins opposed in none of the Mn1–Mn3 pairs at 2.83 Å, all of the Mn2–Mn3 pairs at 2.84 Å and none at 3.57 Å", "energy_meV_per_magnetic_atom": -68}, {"order": "parallel spins", "energy_meV_per_magnetic_atom": 0}]}, "structure": {"cell": {"a": 4.059, "b": 7.125, "c": 12.18}, "sites": [["Mn", "2a", 0, 0, 0], ["Mn", "4i", 0, 0, 0.3252], ["Mn", "4j", 0.5, 0, 0.1619], ["Pd", "4h", 0, 0.2344, 0.5], ["Pd", "8l", 0, 0.2568, 0.1652], ["Al", "2d", 0.5, 0, 0.5]], "relaxed_in": "r²SCAN", "starting_structure": "a calculated one from the Alexandria database"}, "ground_state": {"method": "r²SCAN", "program": "dft", "energy_above_hull_meV_per_atom": 25}, "notes_on_the_results": {"notes": ["By their coarse meshes of k-points, the list's energies can be several meV off.", "The crystal's relaxation moved far from the starting structure.", "Spins are opposed in all of the Mn1–Mn3 pairs at 2.83 Å and in all of the Mn2–Mn3 pairs at 2.84 Å. The spins form alternating (100) layers, 2.0 Å apart.", "This is the lowest state found from 39 collinear starts. The list's distances and energies, per Mn, are from rougher runs with fewer k-points, on one structure close to the final one. With the two compared states relaxed and with the full k-points, this state lies 96 meV per Mn below parallel spins. The list leaves out further states, from −56 up."]}}